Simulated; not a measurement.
{"formula": "Tl2ScGaCl6", "space_group": "R-3", "property": "relaxed structure and formation energy", "method": {"name": "r²SCAN+rVV10", "program": "our DFT code"}, "notes": ["The values with spin–orbit coupling rest on a further run, with no atom moved. All the others leave it out. In our tests on six compounds, our DFT code and VASP differed by 0.01 eV per atom on average in the coupling's effect on the formation energy.", "The hull is built from a list of measured and predicted phases of these elements, in the same method. Most of those were relaxed by a learned potential and then loosely by DFT, which in a few left the potential's cell as it was.", "In our tests the cohesive energies of 22 transition metals missed by 0.4 eV per atom on average, and a compound carries its elements' errors in proportion.", "Without spin–orbit coupling, which lowers free atoms of Tl, Pb, Bi and Po, the cohesive energy is too high.", "Through its 9 Cl, Tl shares faces with 1 Sc and 1 Ga, edges with 6 Tl, 3 Sc and 3 Ga, and corners with 6 Tl. Through its 6 Cl, Sc shares faces with 2 Tl, edges with 6 Tl, and corners with 6 Ga. Through its 6 Cl, Ga shares faces with 2 Tl, edges with 6 Tl, and corners with 6 Sc.", "Our list of phases has no other structure of this formula, so none was compared.", "The gap of a halide in r²SCAN+rVV10 is typically 25 to 35% too narrow, by our tests."], "structure": {"cell": {"a": 7.674, "c": 16.379}, "sites": [["Tl", "6c", 0, 0, 0.2501], ["Sc", "3a", 0, 0, 0], ["Ga", "3b", 0, 0, 0.5], ["Cl", "18f", 0.0448, 0.4351, 0.7539]], "relaxed_in": "r²SCAN+rVV10", "before_relaxation": {"source": "a calculated one from the Alexandria database", "space_group": "R3", "cell": {"a": 7.575, "c": 18.584}, "sites": [["Tl", "3a", 0, 0, 0], ["Tl", "3a", 0, 0, 0.4938], ["Sc", "3a", 0, 0, 0.7161], ["Ga", "3a", 0, 0, 0.2227], ["Cl", "9b", 0.0279, 0.4371, 0.4562], ["Cl", "9b", 0.1049, 0.7316, 0.3004]]}}, "values": {"formation_energy_eV_per_atom": -1.654, "energy_above_hull_meV_per_atom": 62, "cohesive_energy_eV_per_atom": 3.64, "band_gap_eV": 2.9, "gap_is_direct": false, "least_direct_gap_eV": 2.96, "density_g_per_cm3": 4.39, "volume_Å3_per_atom": 27.84, "magnetic_order": "none", "formation_energy_with_spin_orbit_eV_per_atom": -1.616, "band_gap_with_spin_orbit_eV": 2.8, "least_direct_gap_with_spin_orbit_eV": 2.86, "dimensions_of_bonding": 3, "is_polar": false, "nearest_neighbours_Å": {"Sc–Cl": 2.48, "Ga–Cl": 2.91, "Tl–Cl": 3.18}, "neighbours": {"Tl": "9 Cl (3 at 3.18, 3 at 3.35 and 3 at 3.81 Å) [3 more Cl at 4.52 Å]", "Sc": "6 Cl at 2.48 Å [ScCl₆ octahedron]", "Ga": "6 Cl at 2.91 Å [GaCl₆ octahedron, angles 78 to 102°]", "Cl": "1 Sc at 2.48 Å, 1 Ga at 2.91 Å and 3 Tl (1 at 3.18, 1 at 3.35 and 1 at 3.81 Å)"}, "lowest_mixture_of_other_formulas": [{"formula": "Tl3ScCl6", "space_group": "P4_2/m", "share_of_atoms": 0.556, "formation_energy_eV_per_atom": -1.779, "structure_is_by_analogy": true}, {"formula": "TlGaCl4", "space_group": "Pnma", "share_of_atoms": 0.2, "formation_energy_eV_per_atom": -1.405, "structure_is_from": "the Materials Project"}, {"formula": "ScCl3", "space_group": "R-3", "share_of_atoms": 0.178, "formation_energy_eV_per_atom": -2.51, "structure_is_from": "the Materials Project"}, {"formula": "Ga", "share_of_atoms": 0.067}], "energy_above_that_mixture_meV_per_atom": 62}, "notes_on_the_results": {"notes": ["DFT reaches this structure both by itself and after a learned potential has taken the relaxation's first steps. No distortion of lower symmetry was looked for, except any that an order of spins or orbitals brings, so the crystal may be unstable against one.", "The crystal's relaxation began in space group R3 with 10 atoms in the primitive cell, and ended within 0.03 Å of the higher symmetry of space group R-3.", "The formation energy is relative to hcp Tl, hcp Sc (ferromagnetic in r²SCAN+rVV10, unlike the real metal; the moments lower that metal by about 40 meV per Sc atom), α-Ga and Cl₂ molecules.", "No moments survive from a start with parallel spins.", "The band gap is indirect, from the zone-boundary point k = (0.5, 0, 0.5) to the zone-boundary point k = (0, 0, 1.5). The least direct gap lies at the zone-boundary point k = (0, 0, 1.5). Here k is in the reciprocal axes of the conventional cell."], "on_the_method": {"known_error": "On compounds with a large volume per atom in our tests, it missed measured formation enthalpies by 0.06 eV per atom and volumes by 1.7% on average. Its competing phases and elements may have used any of our builds. Put on one zero, their energies agreed within 0.13 meV per atom in nine of ten, but about one magnetic run in fifty ended in another state."}}, "run_times": {"relaxation_and_ground_state": ["The learned potential PET-MAD, first guess at the structure, which DFT may not use (10 atoms): 10 s on 4 vCPUs (AMD EPYC).", "Our DFT code, r²SCAN+rVV10 single point, 3 runs (10 atoms): from 9 s (3×3×3 k-mesh) to 22 s (50 k-points, spin-polarised) on 4 vCPUs (Intel Xeon), summing to 49 s.", "Our DFT code, r²SCAN+rVV10 relaxation, 2 runs (10 atoms): 8 s (162 k-points, 2 steps) and 10 s (50 k-points, 8 steps) on 16 vCPUs (Intel Xeon).", "Our DFT code, r²SCAN+rVV10 relaxation, 2 runs (10 atoms, 3×3×3 k-mesh): 10 s (2 steps) and 16 s (7 steps) on 4 vCPUs (Intel Xeon).", "Our DFT code, r²SCAN+rVV10 single point with band energies, 2 runs (10 atoms, 50 k-points): 7 s (bands at 10 k-points) and 17 s (bands at 41 k-points) on 4 vCPUs (Intel Xeon).", "Our DFT code, r²SCAN+rVV10+SOC single point with band energies (10 atoms, 3×3×3 k-mesh, bands at 9 k-points): 7 s on 16 vCPUs (Intel Xeon).", "Together these used 14 vCPU-minutes."]}}